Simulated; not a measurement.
{"formula": "C6H7N3O", "space_group": "C2/c", "property": "refractive index and optical absorption", "method": {"name": "r²SCAN+rVV10 by independent particles, moved to HSE06's gap, without excitons, local fields, phonons or spin–orbit coupling", "program": "dft", "known_error": "In our tests on three crystals of molecules or rare-gas atoms the refractive index was 6 to 9% too high, partly because their relaxed cells are denser than the measured ones."}, "notes": ["Local fields, which are strong in a molecule or a molecular ion, would lower the index most along its bonds, and can halve the birefringence, though they hardly changed a carbonate's.", "The onsets rest on HSE06's gap, which is too narrow in such crystals, and leave out excitons, which lower a real edge and so take back much of that error, or reverse it. In our two tests, that gap lay 0.3 and 0.4 eV above the measured edge of absorption.", "Coordinates of k are in the reciprocal axes of the conventional cell.", "The remaining notes are on the crystal's structure and ground state.", "In a crystal of molecules, the gap in r²SCAN+rVV10 was typically 35 to 45% narrower than by G₀W₀ in our tests."], "values": {"refractive_index_at_long_wavelengths": 1.83, "electronic_permittivity": 3.37, "refractive_index_at_589_nm": 1.9, "refractive_index_at_589_nm_by_polarisation": {"at 31° from c": 1.78, "along b": 1.81, "at 45° from a": 2.1}, "birefringence_at_long_wavelengths": 0.266, "birefringence_at_589_nm": 0.32, "abbe_number": 15, "onset_of_direct_absorption_at_1_per_μm_eV": 3.78, "onset_above_band_gap_eV": 0.15, "onset_of_direct_absorption_at_10_per_μm_eV": 3.85, "direct_absorption_at_589_nm_per_μm": 0, "efficiency_of_an_ideal_solar_cell_0.5_μm_thick_by_direct_absorption_percent": 0.3}, "structure": {"cell": {"a": 20.957, "b": 4.62, "c": 12.66, "beta": 104.74}, "sites": [["C", "8f", 0.0492, -0.0007, 0.3943], ["C", "8f", 0.0981, 0.1659, 0.8678], ["C", "8f", 0.1231, 0.2305, 0.5328], ["C", "8f", 0.1334, 0.4477, 0.6209], ["C", "8f", 0.1629, 0.1239, 0.9275], ["C", "8f", 0.1756, 0.0749, 0.5119], ["H", "8f", -0.002, 0.0315, 0.8503], ["H", "8f", 0.0381, 0.4048, 0.0759], ["H", "8f", 0.0857, 0.3241, 0.8026], ["H", "8f", 0.0917, 0.234, 0.1861], ["H", "8f", 0.2026, 0.2452, 0.9078], ["H", "8f", 0.2252, 0.1118, 0.5613], ["H", "8f", 0.2375, 0.2158, 0.2821], ["O", "8f", 0.1918, 0.3001, 0.2607], ["N", "8f", 0.0607, 0.1967, 0.4739], ["N", "8f", 0.0806, 0.4062, 0.1358], ["N", "8f", 0.1928, 0.4873, 0.6822]], "relaxed_in": "r²SCAN+rVV10", "starting_structure": "a measured one from the Crystallography Open Database"}, "ground_state": {"method": "r²SCAN+rVV10", "program": "dft", "energy_above_hull_meV_per_atom": 268, "magnetic_order": "none"}, "notes_on_the_results": {"notes": ["Every transition is moved up by 0.92 eV, which makes the least direct gap 3.72 eV, as in HSE06. The band gap in HSE06 is 3.63 eV, and without phonons nothing is absorbed between the two.", "The transition across r²SCAN+rVV10's least direct gap, at the zone-boundary point k = (0.5, 0.5, 0), is forbidden or nearly so: its Kane energy 2|p|²/m is under 0.01 eV. The first transition at that point whose mean Kane energy is 1 eV or more lies 1.71 eV higher.", "Some polarisation reaches 1 per μm at 3.77 eV, and at 3.96 eV all of them do, a spread of 0.19 eV. The first polarisation lies at 40° from c and the last at 29° from a, 86° apart.", "Up to 11 eV, the mean ε₂, smoothed by 0.1 eV, has peaks of 5.6 at 4.1 eV, 3.4 at 5.6 eV, 4.6 at 6.1 eV and 3.9 at 6.9 eV."]}, "run_times": {"this_property": ["HSE06 single point with band energies (68 atoms, 25 k-points, bands at 6 k-points): 54 s on 32 vCPUs (Intel Xeon).", "r²SCAN+rVV10 single point with independent-particle optics (68 atoms, 36 k-points, 256 bands, k·p interpolation between the k-points): 59 s on 16 vCPUs (Intel Xeon).", "r²SCAN+rVV10 single point with independent-particle optics (68 atoms, 36 k-points, 1 k-point for the optics, 92 empty bands): 37 s on 16 vCPUs (Intel Xeon).", "Together these used 54 vCPU-minutes."]}}